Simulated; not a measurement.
{"formula": "Ag2Au3", "space_group": "I4/mmm", "property": "optical response and colour of a metal", "method": {"name": "r²SCAN", "program": "dft", "known_error": "In our tests on 21 metals, its reflectance near 633 nm missed the measured one by 4 percentage points in the median, but by 19 to 28 in copper, TiN and AuAl₂, and in an earlier test by 38 in VN."}, "notes": ["The spectrum is that of independent particles, without local fields or spin–orbit coupling. The free electrons' damping isn't calculated, but taken as 0.1 eV. The transitions between bands are smeared by 0.1 eV, and their lifetimes, which would smooth peaks and dips, are left out.", "A reflectance is a flat surface's at normal incidence, and the colour is that of its mirror reflection in daylight. They and ε are means over polarisations. The film is free-standing and has that mean ε, and the sunlight is AM1.5G. The sphere is far smaller than the wavelength, and a value for a range is a mean over photon energy. The dip is the lowest clear local minimum from 390 to 750 nm, and its place is only rough.", "r²SCAN puts the filled d bands of Ag and Au too high, so any transitions from them begin too low, in a true metal by some tenths of an eV.", "The lowest plasmon is taken as the first energy at which ε₁ rises through zero with an ε₂ under 2, or under 5 if that zero is sharp."], "structure": {"cell": {"a": 2.894, "c": 20.769}, "sites": [["Ag", "4e", 0, 0, 0.4], ["Au", "2a", 0, 0, 0], ["Au", "4e", 0, 0, 0.1991]], "relaxed_in": "r²SCAN", "starting_structure": "a calculated one from the Alexandria database"}, "values": {"unscreened_plasma_energy_of_free_electrons_eV": 8.49, "least_unscreened_plasma_energy_over_polarisations_eV": 7.51, "polarisation_of_plasmon_and_onset": "across c", "lowest_plasmon_eV": null, "interband_onset_eV": null, "reflectance_percent": {"450 nm": 37, "550 nm": 87, "633 nm": 93, "650 nm": 94}, "permittivity_at_633_nm": {"ε1": -15, "ε2": 2.1}, "dip_in_reflectance": {"wavelength_nm": 460, "reflectance_percent": 37}, "interband_ε2": {"0.5 eV": 23, "0.75 eV": 25, "1 eV": 13, "1.25 eV": 5.0, "1.5 eV": 2.6, "2 eV": 1.1, "3 eV": 7.2, "5 eV": 4.3}, "plasmonic_quality_−ε1/ε2_at_633_nm": 7.0, "colour_CIELAB": {"L*": 93, "a*": -3, "b*": 40, "C*": 41}, "sunlight_absorbed_by_an_opaque_piece_percent": 17, "daylight_through_a_10_nm_film_percent": 65, "width_of_hyperbolic_range_eV": 0.0, "absorption_of_a_small_sphere_in_water_um2_per_um3": {"400 to 700 nm": 36, "700 to 1350 nm": 0.77}, "mean_interband_ε2_from_800_to_2500_nm": 14}, "ground_state": {"method": "r²SCAN", "program": "dft", "energy_above_hull_meV_per_atom": 6, "magnetic_order": "none"}, "notes_on_the_results": {"notes": ["The free electrons' plasma energy is 8.49 eV (8.9 across c and 7.5 along c). The plasmon is given for light polarised across c, where the crystal conducts best. That polarisation's ε₁ first rises through zero at 6.14 eV, but with an ε₂ of 3.4 that is too damped to count as a plasmon. With such a loss a zero counts only if its width is under a fifth of its energy, and this one's width is more than that energy. That polarisation has no plasmon up to 22 eV.", "Up to 8 eV, the mean ε₂ of the transitions between bands has a local peak of 7.4 at 3.2 eV. For light polarised across c, the ε₂ of the transitions between bands is already over 1 at 0.3 eV, the lowest energy that is looked at, so no onset is given. But it falls under 1 higher up. Counting only energies below 5 eV, it stays there longest from 1.35 eV, and that stretch ends at 2.31 eV.", "At 633 nm, depending on the polarisation, it reflects 95% across c and 90% along c, a contrast of 5 points.", "Between 0.5 and 5 eV, a small sphere of it in water absorbs with its most prominent peak at 2.43 eV, where its cross-section for each volume is 103 μm² per μm³ and ε is −3.8 + 2.4i for the polarisation that absorbs most. The sphere's plasmon needs ε₁ near −3.5 and a small ε₂.", "From 5.70 eV to 6.13 eV, ε₁ is negative for one polarisation and positive for another. But to count as hyperbolic it has to be larger in size than ε₂ in both, and no such range is 0.05 eV wide. Within that stretch it comes nearest at 5.92 eV, where ε is −0.18 + 3.6i across c and 0.17 + 3.6i along c.", "The remaining notes are on the crystal's structure and ground state.", "Another structure of this formula, one from OQMD in space group P4/m, lies 6 meV per atom below the crystal."]}, "run_times": {"this_property": ["r²SCAN single point with independent-particle optics (5 atoms, 675 k-points, 27 empty bands): 3.6 min on 4 vCPUs (AMD EPYC)."]}}